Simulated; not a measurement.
{"formula": "V3Co20B6", "space_group": "Fm-3m", "property": "Raman spectrum", "method": {"name": "harmonic modes at Γ, from force constants by displacements in r²SCAN", "program": "The DFT code, with our own scripts for the modes and their symmetries", "known_error": "In our tests on 8 metals, half of 23 measured Raman lines were met within 2.1%, but three were 13 to 15% off."}, "notes": ["Only a few kinds of bond are examined in naming a mode's motion, so it may also stretch others.", "The lines' areas aren't calculated.", "Scattering by magnons is left out.", "The k-points can move a metal's low modes far: in our tests a denser mesh raised one by half in one metal, and made a large imaginary one real in another.", "The remaining notes are on the crystal's structure and ground state.", "r²SCAN puts the magnetic metals Cr, Fe and Co too low in energy beside many of their compounds, so one that has been made can seem unstable, most of all where that element is among its competing phases.", "r²SCAN can give a metal moments that are too large, or that the real one lacks, and can choose the wrong order."], "caution": "Some of these results are doubtful; see the notes after them.", "values": {"lines_allowed_by_symmetry": 13, "strongest_line_cm-1": null, "strongest_line_percent_of_area": null, "strongest_line_efficiency_1e-9_per_cm_per_sr": null, "total_efficiency_1e-9_per_cm_per_sr": null, "lines": [{"frequency_cm-1": 154, "symmetry": "T2g", "kinetic_energy_and_motion": "Co 64%, V 36%"}, {"frequency_cm-1": 186, "symmetry": "Eg", "kinetic_energy_and_motion": "Co 90%"}, {"frequency_cm-1": 201, "symmetry": "T2g", "kinetic_energy_and_motion": "Co 93%"}, {"frequency_cm-1": 238, "symmetry": "T2g", "kinetic_energy_and_motion": "Co 61%, V 39%"}, {"frequency_cm-1": 257, "symmetry": "A1g", "kinetic_energy_and_motion": "Co 96%"}, {"frequency_cm-1": 277, "symmetry": "Eg", "kinetic_energy_and_motion": "Co 96%"}, {"frequency_cm-1": 277, "symmetry": "T2g", "kinetic_energy_and_motion": "Co 90%"}, {"frequency_cm-1": 300, "symmetry": "T2g", "kinetic_energy_and_motion": "Co 90%"}, {"frequency_cm-1": 310, "symmetry": "A1g", "kinetic_energy_and_motion": "Co 97%"}, {"frequency_cm-1": 317, "symmetry": "Eg", "kinetic_energy_and_motion": "Co 100%"}, {"frequency_cm-1": 471, "symmetry": "A1g", "kinetic_energy_and_motion": "B 94%; stretches Co–B"}, {"frequency_cm-1": 486, "symmetry": "Eg", "kinetic_energy_and_motion": "B 86%; stretches Co–B"}, {"frequency_cm-1": 569, "symmetry": "T2g", "kinetic_energy_and_motion": "B 98%; stretches Co–B"}], "optical_modes_by_where_symmetry_allows_them": {"Raman": "3A1g + 4Eg + 6T2g", "infrared": "8T1u", "neither Raman nor infrared": "A2g + 2A2u + 2Eu + 4T1g + 4T2u"}}, "structure": {"cell": {"a": 10.376}, "sites": [["V", "4a", 0, 0, 0], ["V", "8c", 0.25, 0.25, 0.25], ["Co", "32f", 0.3804, 0.3804, 0.3804], ["Co", "48h", 0, 0.1717, 0.1717], ["B", "24e", 0.2723, 0, 0]], "relaxed_in": "r²SCAN", "starting_structure": "a calculated one from the Materials Project"}, "ground_state": {"method": "r²SCAN", "program": "dft", "energy_above_hull_meV_per_atom": 66, "magnetic_order": "ferrimagnetic"}, "notes_on_the_results": {"notes": ["In r²SCAN the crystal has no gap, so any laser would be in resonance.", "A separate calculation of its harmonic spectrum, by frozen waves, found no imaginary mode at its own wavevectors."]}, "run_times": {"this_property": ["r²SCAN finite-difference Γ-point phonons with their ground state (29 atoms, 7×7×7 k-mesh, spin-polarised): 24 min on 16 vCPUs (AMD EPYC)."]}}